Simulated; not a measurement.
{"formula": "Y2Co3Si5", "space_group": "C2/c", "property": "magnetic moments under pressure", "method": {"name": "r²SCAN, from cells of slightly less and more volume with the shape and atoms relaxed, at 0 K", "program": "dft", "known_error": "In our tests of r²SCAN on three strongly magnetic metals, the net moment's fall with pressure was within 12% of the measured one in two of them, but three times too small in YFe₂, and in 29 crystals whose d ln m/d ln V was 1 or more, another meta-GGA found no magnetic order in half, and typically differed by a factor of two in the rest."}, "notes": ["The remaining notes are on the crystal's structure and ground state.", "r²SCAN can give a metal moments that are too large, or that the real one lacks, and can choose the wrong order."], "caution": "The crystal's structure or ground state is in some doubt; see the notes after the results.", "values": {"log_moment_slope_with_log_volume": 4.16, "hydrostatic_bulk_modulus_GPa": 147}, "structure": {"cell": {"a": 10.7, "b": 11.362, "c": 5.488, "beta": 118.67}, "sites": [["Y", "8f", 0.2344, 0.135, 0.2364], ["Co", "4e", 0, 0.5045, 0.25], ["Co", "8f", 0.0996, 0.1374, 0.6273], ["Si", "4e", 0, 0.0118, 0.25], ["Si", "4e", 0, 0.2676, 0.25], ["Si", "4e", 0, 0.7163, 0.25], ["Si", "8f", 0.1608, 0.4001, 0.1632]], "relaxed_in": "r²SCAN", "starting_structure": "a calculated one from the Materials Project"}, "ground_state": {"method": "r²SCAN", "program": "dft", "energy_above_hull_meV_per_atom": 0, "magnetic_order": "antiferromagnetic", "kind_of_order_is_decided_in_this_method": false}, "notes_on_the_results": {"notes": ["With 2% less and more volume (steps of 0.02 in ln V), and the shape and atoms relaxed, in the same magnetic order, the pressure changes by +3.07 and −2.80 GPa, which is a bulk modulus of 147 GPa. Each 1% of volume changes a by 0.31%, b by 0.31% and c by 0.39%, and the angles too.", "The integral of the spin density's size, which is 0.12 μB per atom, changes by −7.82% when squeezed and by +8.84% when stretched, so d ln m/d ln V is 4.16.", "The remaining notes are on the crystal's structure and ground state.", "The magnetic order is undecided, since the lowest states are too close to rank with confidence."]}, "run_times": {"this_property": ["r²SCAN relaxation in a fixed cell, 9 runs (40 atoms, 168 k-points, spin-polarised): from 2.4 min to 11 min (both of those: 4 steps) on 16 vCPUs, summing to 36 min."]}}